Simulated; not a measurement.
{"formula": "Ag2PbSnF8", "space_group": "P2/m", "property": "refractive index and optical absorption", "method": {"name": "r²SCAN by independent particles, moved to HSE06's gap, without excitons, local fields, phonons or spin–orbit coupling", "program": "dft", "known_error": "In our tests on 54 crystals with direct gaps over 1.2 eV, it missed the refractive index measured below the gap by 3% on average, while Abbe numbers were about a quarter too high, and absorption near the edge was often only half the measured."}, "notes": ["If p, d or f levels of Pb form a band edge, spin–orbit coupling mixes them, which can brighten a weak or forbidden transition, though not one that parity forbids, and can shrink the spread between polarisations.", "The onsets share the error of HSE06's gap. In our tests on 80 compounds of Cu or Ag, HSE06 missed the measured gap by 0.35 eV on average, and was usually too narrow.", "In our tests on five halides of Tl or Pb, HSE06's gap with the coupling was 0.4 to 1.0 eV narrower than the measured one.", "Coordinates of k are in the reciprocal axes of the conventional cell.", "The remaining notes are on the crystal's structure and ground state.", "r²SCAN puts Cu's and Ag's filled d levels too high, so such a compound's gap is typically 1 to 2 eV too narrow, and can close."], "caution": "Some of these results are doubtful; see the notes after them.", "structure": {"cell": {"a": 4.304, "b": 7.649, "c": 5.604, "beta": 97.29}, "sites": [["Ag", "2i", 0, 0.2471, 0], ["Pb", "1g", 0.5, 0, 0.5], ["Sn", "1h", 0.5, 0.5, 0.5], ["F", "2m", -0.0177, 0, 0.2557], ["F", "2n", 0.0983, 0.5, 0.2877], ["F", "4o", 0.4043, 0.3014, 0.7106]], "relaxed_in": "r²SCAN", "starting_structure": "a calculated one from the Alexandria database"}, "values": {"refractive_index_at_long_wavelengths": 1.66, "electronic_permittivity": 2.74, "refractive_index_at_589_nm": 1.68, "refractive_index_at_589_nm_by_polarisation": {"at 31° from c": 1.67, "along b": 1.68, "at 39° from a": 1.7}, "birefringence_at_long_wavelengths": 0.027, "birefringence_at_589_nm": 0.027, "abbe_number": 39, "onset_of_direct_absorption_at_1_per_μm_eV": 3.9, "onset_above_band_gap_eV": 0.2, "onset_of_direct_absorption_at_10_per_μm_eV": 6.28, "direct_absorption_at_589_nm_per_μm": 0, "efficiency_of_an_ideal_solar_cell_0.5_μm_thick_by_direct_absorption_percent": 0.1}, "ground_state": {"method": "r²SCAN", "program": "dft", "energy_above_hull_meV_per_atom": 42, "magnetic_order": "none"}, "notes_on_the_results": {"notes": ["Every transition is moved up by 1.43 eV, which makes the least direct gap 3.85 eV, as in HSE06. The band gap in HSE06 is 3.69 eV, and without phonons nothing is absorbed between the two.", "The transition across r²SCAN's least direct gap, at a point near k = (0, 0.33, 0), is weak: its Kane energy 2|p|²/m is 0.10 eV, as a mean over polarisations. The first transition at that point whose mean Kane energy is 1 eV or more lies 2.57 eV higher.", "Some polarisation reaches 1 per μm at 3.85 eV, and at 4.68 eV all of them do, a spread of 0.83 eV. The first polarisation lies nearly perpendicular to the ab plane and the last along b, 90° apart. In between, the strongest absorption falls back to 2.0 per μm, at 4.48 eV.", "Up to 11 eV, the mean ε₂, smoothed by 0.1 eV, has peaks of 1.7 at 6.6 eV, 2.0 at 7.5 eV and 2.3 at 8.4 eV.", "Spin–orbit coupling, which is left out, narrows the least direct gap by 0.11 eV, and may move the onsets by as much."]}, "run_times": {"this_property": ["HSE06 single point with band energies (12 atoms, 48 k-points, bands at 6 k-points): 21 s on 16 vCPUs (Intel Xeon).", "r²SCAN single point with independent-particle optics (12 atoms, 90 k-points, 100 bands, k·p interpolation between the k-points): 87 s on 4 vCPUs (Intel Xeon).", "r²SCAN single point with independent-particle optics (12 atoms, 90 k-points, 1 k-point for the optics, 19 empty bands): 23 s on 4 vCPUs (Intel Xeon).", "Together these used 13 vCPU-minutes."]}}